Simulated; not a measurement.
{"formula": "KLuW2O8", "space_group": "C2/c", "property": "infrared spectrum", "method": {"name": "r²SCAN, from the harmonic vibrations at Γ and the Born charges", "program": "dft", "known_error": "In our tests of r²SCAN on 200 measured infrared and Raman lines of 41 crystals, half of the frequencies were within 1.6% and nine in ten within 7%, soft ones worst, but no intensity was compared with a measurement."}, "notes": ["By symmetry, the optical modes are 17Ag + 19Bg, seen in Raman spectra alone; and 16Au + 17Bu, seen in infrared spectra alone.", "Only a few kinds of bond are examined in naming a mode's motion, so it may also stretch others.", "The lines are at their harmonic, transverse frequencies. Stability away from Γ wasn't calculated. Intensities are areas, averaged over directions and for a mole of the formula as it's written. A relative one has the largest as 100, and is null where symmetry forbids the line. Brackets give the direction of the field that is absorbed. Only the main shares of the kinetic energy are given.", "The values leave out spin–orbit coupling.", "The remaining notes are on the crystal's structure and ground state.", "In a wide-gap oxide of Ti, V, Nb, Ta, Mo or W, the gap in r²SCAN is typically 0 to 15% below the measured edge of absorption, by our tests."], "caution": "Some of these results are doubtful; see the notes after them.", "structure": {"cell": {"a": 10.631, "b": 10.242, "c": 7.49, "beta": 130.85}, "sites": [["K", "4e", 0, 0.201, 0.25], ["Lu", "4e", 0, 0.773, 0.25], ["W", "8f", 0.1978, 0.4994, 0.2353], ["O", "8f", 0.0219, 0.3903, 0.967], ["O", "8f", 0.1258, 0.0849, 0.6893], ["O", "8f", 0.1919, 0.4238, 0.4447], ["O", "8f", 0.2202, 0.1573, 0.1209]], "relaxed_in": "r²SCAN", "starting_structure": "a measured one from the Crystallography Open Database"}, "values": {"infrared_active_lines": 33, "strongest_line_cm-1": 599, "its_intensity_km_per_mol": 1875, "total_intensity_km_per_mol": 11260, "highest_polar_longitudinal_frequency_cm-1": 944, "lines": [{"frequency_cm-1": 62, "symmetry": "Bg", "relative_intensity": null, "raman_active": true, "kinetic_energy": "Lu 57%, W 35%"}, {"frequency_cm-1": 88, "symmetry": "Ag", "relative_intensity": null, "raman_active": true, "kinetic_energy": "W 80%", "motion": "turns W₂O₈ groups"}, {"frequency_cm-1": 97, "symmetry": "Bg", "relative_intensity": null, "raman_active": true, "kinetic_energy": "Lu 48%, K 45%"}, {"frequency_cm-1": 101, "symmetry": "Bu (⊥ b)", "relative_intensity": 0, "raman_active": false, "kinetic_energy": "W 50%, Lu 37%", "motion": "shifts W₂O₈ groups"}, {"frequency_cm-1": 103, "symmetry": "Bg", "relative_intensity": null, "raman_active": true, "kinetic_energy": "W 45%, K 27%, Lu 17%"}, {"frequency_cm-1": 109, "symmetry": "Bu (⊥ b)", "relative_intensity": 4, "raman_active": false, "kinetic_energy": "Lu 59%, K 22%"}, {"frequency_cm-1": 111, "symmetry": "Au (∥ b)", "relative_intensity": 0, "raman_active": false, "kinetic_energy": "W 50%, K 25%, Lu 16%"}, {"frequency_cm-1": 112, "symmetry": "Ag", "relative_intensity": null, "raman_active": true, "kinetic_energy": "Lu 55%, W 32%"}, {"frequency_cm-1": 114, "symmetry": "Bu (⊥ b)", "relative_intensity": 3, "raman_active": false, "kinetic_energy": "K 84%"}, {"frequency_cm-1": 120, "symmetry": "Au (∥ b)", "relative_intensity": 0, "raman_active": false, "kinetic_energy": "W 55%, K 19%, O 16%", "motion": "shifts W₂O₈ groups"}, {"frequency_cm-1": 129, "symmetry": "Ag", "relative_intensity": null, "raman_active": true, "kinetic_energy": "K 81%"}, {"frequency_cm-1": 129, "symmetry": "Bg", "relative_intensity": null, "raman_active": true, "kinetic_energy": "K 47%, Lu 39%"}, {"frequency_cm-1": 143, "symmetry": "Bu (⊥ b)", "relative_intensity": 8, "raman_active": false, "kinetic_energy": "K 70%"}, {"frequency_cm-1": 146, "symmetry": "Ag", "relative_intensity": null, "raman_active": true, "kinetic_energy": "W 70%", "motion": "turns W₂O₈ groups"}, {"frequency_cm-1": 156, "symmetry": "Au (∥ b)", "relative_intensity": 13, "raman_active": false, "kinetic_energy": "K 48%, W 23%, Lu 16%"}, {"frequency_cm-1": 157, "symmetry": "Bg", "relative_intensity": null, "raman_active": true, "kinetic_energy": "K 70%, W 15%"}, {"frequency_cm-1": 162, "symmetry": "Bu (⊥ b)", "relative_intensity": 3, "raman_active": false, "kinetic_energy": "O 88%", "motion": "bends W₂O₈ groups"}, {"frequency_cm-1": 169, "symmetry": "Bg", "relative_intensity": null, "raman_active": true, "kinetic_energy": "W 68%, O 16%, Lu 16%", "motion": "turns W₂O₈ groups"}, {"frequency_cm-1": 171, "symmetry": "Ag", "relative_intensity": null, "raman_active": true, "kinetic_energy": "O 82%"}, {"frequency_cm-1": 180, "symmetry": "Au (∥ b)", "relative_intensity": 4, "raman_active": false, "kinetic_energy": "O 77%", "motion": "bends W₂O₈ groups"}, {"frequency_cm-1": 187, "symmetry": "Bu (⊥ b)", "relative_intensity": 5, "raman_active": false, "kinetic_energy": "W 45%, Lu 30%, O 19%", "motion": "shifts W₂O₈ groups"}, {"frequency_cm-1": 196, "symmetry": "Au (∥ b)", "relative_intensity": 4, "raman_active": false, "kinetic_energy": "W 45%, O 36%, Lu 18%"}, {"frequency_cm-1": 207, "symmetry": "Bg", "relative_intensity": null, "raman_active": true, "kinetic_energy": "O 93%", "motion": "bends W₂O₈ groups"}, {"frequency_cm-1": 220, "symmetry": "Ag", "relative_intensity": null, "raman_active": true, "kinetic_energy": "W 45%, O 39%", "motion": "bends W₂O₈ groups"}, {"frequency_cm-1": 223, "symmetry": "Bg", "relative_intensity": null, "raman_active": true, "kinetic_energy": "O 50%, W 43%", "motion": "bends W₂O₈ groups"}, {"frequency_cm-1": 236, "symmetry": "Ag", "relative_intensity": null, "raman_active": true, "kinetic_energy": "O 89%", "motion": "bends W₂O₈ groups"}, {"frequency_cm-1": 236, "symmetry": "Au (∥ b)", "relative_intensity": 0, "raman_active": false, "kinetic_energy": "O 94%", "motion": "bends W₂O₈ groups"}, {"frequency_cm-1": 260, "symmetry": "Bg", "relative_intensity": null, "raman_active": true, "kinetic_energy": "O 62%, W 30%", "motion": "bends W₂O₈ groups"}, {"frequency_cm-1": 265, "symmetry": "Bu (⊥ b)", "relative_intensity": 47, "raman_active": false, "kinetic_energy": "O 86%", "motion": "bends W₂O₈ groups"}, {"frequency_cm-1": 283, "symmetry": "Bg", "relative_intensity": null, "raman_active": true, "kinetic_energy": "O 81%", "motion": "bends W₂O₈ groups"}, {"frequency_cm-1": 285, "symmetry": "Au (∥ b)", "relative_intensity": 4, "raman_active": false, "kinetic_energy": "O 91%", "motion": "bends W₂O₈ groups"}, {"frequency_cm-1": 290, "symmetry": "Ag", "relative_intensity": null, "raman_active": true, "kinetic_energy": "O 99%", "motion": "bends W₂O₈ groups"}, {"frequency_cm-1": 299, "symmetry": "Bu (⊥ b)", "relative_intensity": 0, "raman_active": false, "kinetic_energy": "O 97%", "motion": "bends W₂O₈ groups"}, {"frequency_cm-1": 300, "symmetry": "Bg", "relative_intensity": null, "raman_active": true, "kinetic_energy": "O 95%"}, {"frequency_cm-1": 304, "symmetry": "Bu (⊥ b)", "relative_intensity": 2, "raman_active": false, "kinetic_energy": "O 98%", "motion": "bends W₂O₈ groups"}, {"frequency_cm-1": 318, "symmetry": "Ag", "relative_intensity": null, "raman_active": true, "kinetic_energy": "O 90%", "motion": "bends W₂O₈ groups"}, {"frequency_cm-1": 327, "symmetry": "Au (∥ b)", "relative_intensity": 3, "raman_active": false, "kinetic_energy": "O 95%", "motion": "bends W₂O₈ groups"}, {"frequency_cm-1": 344, "symmetry": "Ag", "relative_intensity": null, "raman_active": true, "kinetic_energy": "O 94%", "motion": "bends W₂O₈ groups"}, {"frequency_cm-1": 348, "symmetry": "Bg", "relative_intensity": null, "raman_active": true, "kinetic_energy": "O 95%", "motion": "bends W₂O₈ groups"}, {"frequency_cm-1": 351, "symmetry": "Bu (⊥ b)", "relative_intensity": 14, "raman_active": false, "kinetic_energy": "O 87%", "motion": "bends W₂O₈ groups"}, {"frequency_cm-1": 368, "symmetry": "Bu (⊥ b)", "relative_intensity": 38, "raman_active": false, "kinetic_energy": "O 88%", "motion": "bends W₂O₈ groups"}, {"frequency_cm-1": 372, "symmetry": "Au (∥ b)", "relative_intensity": 0, "raman_active": false, "kinetic_energy": "O 94%", "motion": "bends W₂O₈ groups"}, {"frequency_cm-1": 380, "symmetry": "Bg", "relative_intensity": null, "raman_active": true, "kinetic_energy": "O 94%", "motion": "bends W₂O₈ groups"}, {"frequency_cm-1": 397, "symmetry": "Au (∥ b)", "relative_intensity": 0, "raman_active": false, "kinetic_energy": "O 94%", "motion": "bends W₂O₈ groups"}, {"frequency_cm-1": 407, "symmetry": "Ag", "relative_intensity": null, "raman_active": true, "kinetic_energy": "O 88%", "motion": "bends W₂O₈ groups"}, {"frequency_cm-1": 420, "symmetry": "Bg", "relative_intensity": null, "raman_active": true, "kinetic_energy": "O 96%", "motion": "bends W₂O₈ groups"}, {"frequency_cm-1": 427, "symmetry": "Bu (⊥ b)", "relative_intensity": 19, "raman_active": false, "kinetic_energy": "O 96%", "motion": "stretches W–O"}, {"frequency_cm-1": 436, "symmetry": "Bu (⊥ b)", "relative_intensity": 0, "raman_active": false, "kinetic_energy": "O 98%", "motion": "bends W₂O₈ groups"}, {"frequency_cm-1": 440, "symmetry": "Au (∥ b)", "relative_intensity": 0, "raman_active": false, "kinetic_energy": "O 98%", "motion": "bends W₂O₈ groups"}, {"frequency_cm-1": 453, "symmetry": "Ag", "relative_intensity": null, "raman_active": true, "kinetic_energy": "O 99%", "motion": "bends W₂O₈ groups"}, {"frequency_cm-1": 462, "symmetry": "Au (∥ b)", "relative_intensity": 39, "raman_active": false, "kinetic_energy": "O 88%", "motion": "stretches W–O"}, {"frequency_cm-1": 526, "symmetry": "Bg", "relative_intensity": null, "raman_active": true, "kinetic_energy": "O 100%", "motion": "stretches W–O antisymmetrically"}, {"frequency_cm-1": 529, "symmetry": "Ag", "relative_intensity": null, "raman_active": true, "kinetic_energy": "O 100%", "motion": "stretches W–O antisymmetrically"}, {"frequency_cm-1": 599, "symmetry": "Bu (⊥ b)", "relative_intensity": 100, "raman_active": false, "kinetic_energy": "O 91%", "motion": "stretches W–O"}, {"frequency_cm-1": 617, "symmetry": "Au (∥ b)", "relative_intensity": 43, "raman_active": false, "kinetic_energy": "O 91%", "motion": "stretches W–O"}, {"frequency_cm-1": 673, "symmetry": "Bg", "relative_intensity": null, "raman_active": true, "kinetic_energy": "O 98%", "motion": "stretches W–O"}, {"frequency_cm-1": 678, "symmetry": "Ag", "relative_intensity": null, "raman_active": true, "kinetic_energy": "O 98%", "motion": "stretches W–O"}, {"frequency_cm-1": 728, "symmetry": "Bu (⊥ b)", "relative_intensity": 82, "raman_active": false, "kinetic_energy": "O 95%", "motion": "stretches W–O antisymmetrically"}, {"frequency_cm-1": 751, "symmetry": "Ag", "relative_intensity": null, "raman_active": true, "kinetic_energy": "O 95%", "motion": "stretches W–O antisymmetrically"}, {"frequency_cm-1": 759, "symmetry": "Ag", "relative_intensity": null, "raman_active": true, "kinetic_energy": "O 93%", "motion": "stretches W–O antisymmetrically"}, {"frequency_cm-1": 773, "symmetry": "Au (∥ b)", "relative_intensity": 36, "raman_active": false, "kinetic_energy": "O 93%", "motion": "stretches W–O antisymmetrically"}, {"frequency_cm-1": 776, "symmetry": "Bu (⊥ b)", "relative_intensity": 66, "raman_active": false, "kinetic_energy": "O 92%", "motion": "stretches W–O antisymmetrically"}, {"frequency_cm-1": 778, "symmetry": "Bg", "relative_intensity": null, "raman_active": true, "kinetic_energy": "O 92%", "motion": "stretches W–O antisymmetrically"}, {"frequency_cm-1": 808, "symmetry": "Bg", "relative_intensity": null, "raman_active": true, "kinetic_energy": "O 91%", "motion": "stretches W–O antisymmetrically"}, {"frequency_cm-1": 837, "symmetry": "Au (∥ b)", "relative_intensity": 24, "raman_active": false, "kinetic_energy": "O 93%", "motion": "stretches W–O antisymmetrically"}, {"frequency_cm-1": 882, "symmetry": "Bu (⊥ b)", "relative_intensity": 31, "raman_active": false, "kinetic_energy": "O 99%", "motion": "stretches W–O"}, {"frequency_cm-1": 912, "symmetry": "Ag", "relative_intensity": null, "raman_active": true, "kinetic_energy": "O 97%", "motion": "stretches W–O"}, {"frequency_cm-1": 927, "symmetry": "Au (∥ b)", "relative_intensity": 7, "raman_active": false, "kinetic_energy": "O 98%", "motion": "stretches W–O"}, {"frequency_cm-1": 941, "symmetry": "Bg", "relative_intensity": null, "raman_active": true, "kinetic_energy": "O 97%", "motion": "stretches W–O symmetrically"}]}, "ground_state": {"method": "r²SCAN", "program": "dft", "energy_above_hull_meV_per_atom": 0, "magnetic_order": "none"}, "notes_on_the_results": {"notes": ["The second strongest line, at 728 cm⁻¹, is 82% as strong as the strongest, so a small error could make them change places.", "The Born charges, as means over directions and each element's atoms, are 1.25 for K, 4.64 for Lu, 5.80 for W and −2.19 for O. A line's dipole needn't follow from the mean Born charges, since their principal values run from −4.37 to −0.91 for O.", "The remaining notes are on the crystal's structure and ground state.", "Learned potentials relaxed some other structures of this formula and put them higher, and DFT didn't calculate them, so one may still be lower."]}, "run_times": {"this_property": ["r²SCAN DFPT Γ-point phonons, permittivity and Born charges with their ground state (24 atoms, 3×3×3 k-mesh, further k-points of its own for the field's response): 40 s on 16 vCPUs (AMD EPYC)."]}}